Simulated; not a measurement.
{"formula": "Na11Li5Ba14N6", "space_group": "F-43m", "property": "surface energy and work function", "of": {"face": "(1 1 1)", "terminations": ["Na, with 3 Na at 0.10 Å beneath it as cut", "3 Na, with Ba at 0.21 Å beneath it as cut"]}, "method": {"name": "r²SCAN on a slab", "program": "dft", "known_error": "In our r²SCAN tests, work functions were 0.2 eV too low on average and up to 0.7 (37 faces of 16 crystals), and five elements' mean surface energies within 21% of measurement; compounds' are untested."}, "notes": ["The surface stress is rough: in our test on one face of a metal, it went from 0.8 to 1.9 N/m with the mesh and the thickness.", "The slab's two sides differ, so its energy and stress are their means, and any pair of numbers is in the order of the terminations.", "The slab is bare and stoichiometric. A learned potential (PET-OMat) chose its cut and starting positions, from which r²SCAN relaxed it, with its middle held. A reconstruction may have been missed, and no other thickness was tried."], "caution": "Some of these results are doubtful; see the notes after them.", "values": {"mean_surface_energy_J_per_m2": 0.21, "work_function_eV": [2.54, 2.4], "mean_tensile_surface_stress_averaged_over_directions_N_per_m": 0.3, "outer_atoms_move_out_from_slab_middle_A": [{"Na": 0.78}, {"Na": 0.04}]}, "structure": {"cell": {"a": 17.846}, "sites": [["Na", "4a", 0, 0, 0], ["Na", "16e", 0.1723, 0.1723, 0.1723], ["Na", "24g", 0.5093, 0.25, 0.25], ["Li", "4b", 0.5, 0.5, 0.5], ["Li", "16e", 0.8175, 0.8175, 0.8175], ["Ba", "16e", 0.3981, 0.3981, 0.3981], ["Ba", "16e", 0.6024, 0.6024, 0.6024], ["Ba", "24f", 0.2162, 0, 0], ["N", "24f", 0.354, 0, 0]], "relaxed_in": "r²SCAN", "starting_structure": "a calculated one from the Materials Project", "slab": {"atoms": 36, "thickness_A": 10.3, "surface_cell": {"a": 12.62, "b": 12.62, "gamma": 120.0}}}, "ground_state": {"method": "r²SCAN", "program": "dft", "energy_above_hull_meV_per_atom": 31, "magnetic_order": "none"}, "notes_on_the_results": {"notes": ["The atoms of so soft a crystal can stay where the learned potential left them, with forces under the limit, so the outer atoms' moves are unsure.", "The cut breaks 6.5 Na–Ba (3.86 to 4.23 Å) and 4.4 Na–Na (3.79 Å) bonds per nm², besides 8.7 Na–Ba (4.40 to 4.50 Å) contacts, for the two new faces together.", "Another cut of this face gives 0.21 J/m², as the mean of its two sides.", "The remaining notes are on the crystal's structure and ground state.", "The crystal's relaxation moved far from the starting structure."]}, "run_times": {"this_property": ["The learned potential PET-OMat, first guess at the structure, which DFT may not use (36 atoms): 11 s on 4 vCPUs (AMD EPYC).", "The learned potential PET-OMat, screening and relaxations of candidate slabs, 3 runs (at most 112 atoms): from 60 s (1 face) to 5.9 min (8 faces) on 16 vCPUs, summing to 9.7 min.", "r²SCAN relaxation in a fixed cell, 6 runs (9 k-points, cell with vacuum): from 27 s (36 atoms, 6 steps) to 6.3 min (72 atoms, 8 steps) on 16 vCPUs, summing to 15 min.", "r²SCAN single point, 9 runs: from 21 s (36 atoms, 25 k-points, cell with vacuum) to 9.6 min (36 atoms, 220 k-points) on 16 vCPUs, summing to 30 min.", "Together these used 15 vCPU-hours.", "These runs were for 6 cuts of its faces together."]}}